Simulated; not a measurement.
{"material": "amorphous SiO₂/largely crystalline HfO₂ with an oxide layer of 50% Sm and 50% Te", "family": "dipole layers between amorphous silica and largely crystalline hafnia", "design": {"dopant": "Sm", "codopant": "Te", "share": 50}, "added_cations_1e14_per_cm2": {"Sm": 3.63, "Te": 3.63}, "method": "Learned potentials made this structure. NEP89 quenched the two films, and PET-MAD relaxed them, and then, with every mass set to 25 u, melted the middle of the stack at 5000 K, held it at 3200 K for 4.5 ps, cooled it to 1400 K in 9 ps and then to 100 K, and relaxed it. r²SCAN in our DFT code at 500 eV (PAW, Γ point, dipole correction) then relaxed it for up to 12 steps, towards 0.12 eV/Å. Atoms tagged 0 stayed where the potentials put them, and those tagged 2 moved as one body. The undoped stacks' and crystalline oxides' values were calculated beforehand in our DFT code, with the same PAW files. A threshold shift is the vacuum step of a blank, which is the same stack with a layer of HfO₂, less this stack's. The learned potential is poor for open 4f shells, so it melted Y in place of Sm, and only the DFT relaxation tells the two apart. There Sm is trivalent, with its 4f electrons held in the core, so their levels are left out of the gap.", "check_against_measurements": "This method missed its check: for six elements, differences between mean shifts were 0.32 V off, where 0.25 was allowed and predicting no change gives 0.44. That supports a large change's direction, and not its size. The other quantities are unchecked. No measured shift was compared for Sm. No measured shift was compared for Te.", "limits": "There is no silicon channel, gate metal or fixed charge, and the layer was put at the interface by hand. The potentials have no explicit long-range electrostatics. PET-MAD's energies favour large dipoles more than r²SCAN's do, so it probably exaggerates differences between layers. The slab's free faces can set its gap. The melt's height is fixed by an assumed volume for each oxide, which the added thickness mostly repeats.", "note": "This is one small glass. Its step scatters from glass to glass by 0.6 to 1.2 V, depending on the layer, so only the mean of many is a prediction. A state's shares are as our DFT code divides it among the atoms, and another division would give other shares.", "caution": "Some of these results are doubtful; see the notes after them.", "zero_of_the_shifts": "The blank only adds HfO₂ to HfO₂, which should shift nothing, yet its vacuum step lies 0.26 ± 0.05 V from that of the stack with no layer, for an unknown cause. So the zero of these shifts is unsure by about that much, and those from the blank were mostly more negative than the measured ones.", "threshold_shift_of_all_cells_V": {"mean": -0.492, "standard_error": 0.078, "cells": 128, "mean_from_the_stack_with_no_layer": -0.228}, "r2SCAN": {"vacuum_step_hafnia_less_silica_eV": -1.522, "slab_gap_eV": 3.597, "highest_filled_state_shares": {"O": 0.95, "Si": 0.0, "Hf": 0.04, "Sm": 0.0, "Te": 0.01}, "lowest_empty_state_shares": {"O": 0.46, "Si": 0.0, "Hf": 0.16, "Sm": 0.02, "Te": 0.37}, "threshold_shift_V": -0.067, "largest_force_left_eV_per_angstrom": 0.167, "dopants": {"Sm": {"effective_coordination_number": 6.45, "oxygen_bond_angstrom": 2.363, "share_of_its_oxygens_on_Si": 0.19, "share_of_its_oxygens_on_Hf": 0.81}, "Te": {"effective_coordination_number": 3.14, "oxygen_bond_angstrom": 1.904, "share_of_its_oxygens_on_Si": 0.0, "share_of_its_oxygens_on_Hf": 0.85}}, "Si_O_Si_bridges": 45, "oxygens_on_one_Si": 6, "O_O_bonds": 0}, "structure_from_the_learned_potentials": {"cell_angstrom": [10.5, 10.5, 30.0], "elements": "O Si O O Si O O O O O O O Si Si O O Si Si O O Si O O O O O O Si Si O Si Si O Si Si Si O Si O O O Si Si O O O O O Si Si O O Si Si O O O O O O Si O O O O Si O O O O Si O O O O Hf O O Hf O O O O O O O Hf O O O O O O Hf O O O O Hf O O O Hf Hf O O Hf Hf O O O O O O O O Hf O Hf O Hf Hf O Hf O Hf O Hf O Hf Hf O Hf O O Hf O Hf Hf O O Hf O Hf O Sm Sm O Te O O O O O Sm O Sm O O O Te Te O O Te O", "tags": "1110101000100111000001001001111110110001010111110001001000010100101100101222221122111122212121221122121111222111111212221222212121112121222112111111111111111111111111", "positions_angstrom": [[2.537, 5.092, 10.448], [1.694, 7.82, 11.786], [10.229, 1.432, 10.115], [10.174, 3.996, 5.393], [6.54, 1.884, 11.972], [6.128, 1.006, 5.871], [5.936, 1.836, 10.441], [4.032, 7.667, 8.494], [0.287, 7.834, 7.709], [8.171, 8.088, 8.059], [6.127, 0.631, 12.844], [9.475, 1.37, 5.784], [5.433, 10.312, 6.765], [2.888, 3.776, 9.512], [9.757, 8.509, 10.024], [9.458, 10.24, 11.885], [9.619, 8.668, 8.459], [2.504, 10.096, 7.027], [2.319, 4.42, 5.772], [2.261, 8.677, 6.225], [0.765, 8.012, 6.164], [6.849, 7.053, 10.151], [1.303, 0.606, 6.654], [10.314, 9.224, 5.554], [8.111, 8.102, 12.164], [5.412, 8.695, 6.448], [7.575, 3.194, 5.695], [3.167, 5.226, 11.94], [2.785, 2.544, 12.097], [3.579, 2.828, 10.654], [6.875, 7.147, 11.797], [8.935, 0.932, 10.901], [10.082, 4.108, 10.031], [4.936, 7.294, 7.19], [5.925, 4.841, 12.834], [0.504, 2.794, 10.296], [6.409, 2.52, 7.997], [6.594, 1.3, 9.059], [6.242, 6.45, 7.637], [1.595, 2.896, 9.108], [8.523, 5.543, 8.617], [9.467, 8.658, 11.589], [10.264, 0.127, 6.438], [7.947, 0.602, 9.668], [1.179, 2.713, 11.76], [3.22, 1.247, 12.852], [7.234, 5.63, 12.314], [5.741, 7.739, 12.871], [9.132, 2.937, 6.102], [0.816, 5.0, 6.025], [6.099, 10.469, 8.248], [2.083, 7.881, 10.26], [6.217, 2.586, 6.372], [9.75, 4.507, 8.491], [2.372, 6.515, 12.611], [9.269, 3.171, 7.706], [0.504, 5.069, 7.623], [4.152, 6.164, 6.314], [0.719, 6.55, 5.461], [4.252, 9.306, 10.637], [3.755, 4.588, 6.544], [4.922, 3.996, 17.007], [2.544, 9.824, 8.619], [3.454, 4.271, 8.108], [0.133, 7.71, 12.212], [7.463, 6.754, 8.63], [6.039, 3.25, 12.711], [8.177, 2.021, 11.829], [3.888, 0.28, 6.624], [4.923, 3.544, 6.046], [3.318, 8.708, 9.517], [9.679, 10.195, 7.901], [4.017, 0.593, 20.928], [2.807, 2.441, 22.587], [0.081, 2.432, 22.782], [4.211, 7.682, 23.077], [2.839, 0.684, 24.538], [8.091, 0.684, 24.538], [2.692, 5.867, 20.416], [6.71, 2.69, 18.745], [0.075, 5.929, 22.786], [8.085, 4.183, 24.553], [4.007, 5.815, 18.777], [6.75, 0.757, 20.769], [6.747, 4.109, 20.809], [1.467, 7.73, 20.046], [9.458, 4.179, 23.077], [2.835, 4.181, 24.547], [0.4, 0.677, 24.597], [3.936, 7.582, 20.9], [2.799, 5.926, 22.59], [0.802, 9.102, 15.353], [8.049, 5.927, 22.592], [5.228, 7.604, 18.675], [8.058, 2.443, 22.591], [0.082, 9.427, 22.778], [5.731, 7.586, 16.759], [1.633, 0.161, 17.348], [1.549, 2.432, 24.169], [8.088, 7.68, 24.542], [7.935, 0.304, 18.502], [5.647, 7.687, 24.607], [5.369, 4.17, 19.311], [8.015, 5.861, 20.523], [9.9, 4.403, 17.046], [1.493, 4.223, 20.7], [4.211, 4.183, 23.077], [6.8, 2.435, 24.174], [5.328, 9.432, 22.785], [6.454, 8.841, 19.56], [9.326, 0.763, 20.907], [6.523, 6.045, 19.197], [1.325, 2.617, 18.801], [4.031, 4.298, 20.912], [9.773, 9.07, 19.088], [0.397, 7.68, 24.602], [7.985, 1.854, 17.303], [5.651, 0.683, 24.599], [9.463, 7.678, 23.074], [5.644, 4.183, 24.606], [0.091, 4.158, 19.15], [4.217, 0.685, 23.073], [2.836, 7.68, 24.544], [6.795, 5.932, 24.177], [5.332, 2.436, 22.784], [7.881, 2.378, 20.496], [5.324, 5.935, 22.791], [2.886, 9.435, 20.47], [2.806, 9.43, 22.589], [2.083, 7.788, 14.56], [8.089, 9.598, 20.397], [9.729, 1.014, 16.423], [1.548, 9.427, 24.169], [1.5, 5.624, 18.537], [8.058, 9.43, 22.59], [2.613, 2.357, 20.398], [0.394, 4.179, 24.603], [9.468, 0.679, 23.072], [6.798, 9.432, 24.171], [3.383, 6.456, 15.481], [5.944, 1.248, 16.724], [1.544, 5.927, 24.173], [1.604, 0.488, 20.318], [5.177, 7.193, 14.929], [9.565, 6.152, 19.126], [5.438, 0.587, 19.029], [2.887, 4.94, 16.915], [2.207, 8.949, 12.802], [0.039, 4.487, 15.304], [4.109, 2.488, 19.107], [9.209, 2.596, 18.826], [5.612, 5.247, 14.373], [7.393, 3.158, 15.756], [0.793, 6.24, 15.309], [4.387, 9.882, 12.678], [1.642, 3.577, 15.696], [0.029, 0.737, 18.87], [2.986, 3.964, 12.936], [3.892, 8.73, 14.65], [3.952, 9.268, 18.775], [0.269, 7.526, 18.535], [5.555, 2.808, 15.633], [4.756, 5.439, 11.837], [9.287, 4.208, 20.845], [0.935, 0.483, 15.68], [8.712, 7.695, 21.029]]}, "structure_after_r2SCAN": {"cell_angstrom": [10.5, 10.5, 30.0], "elements": "O Si O O Si O O O O O O O Si Si O O Si Si O O Si O O O O O O Si Si O Si Si O Si Si Si O Si O O O Si Si O O O O O Si Si O O Si Si O O O O O O Si O O O O Si O O O O Si O O O O Hf O O Hf O O O O O O O Hf O O O O O O Hf O O O O Hf O O O Hf Hf O O Hf Hf O O O O O O O O Hf O Hf O Hf Hf O Hf O Hf O Hf O Hf Hf O Hf O O Hf O Hf Hf O O Hf O Hf O Sm Sm O Te O O O O O Sm O Sm O O O Te Te O O Te O", "tags": "1110101000100111000001001001111110110001010111110001001000010100101100101222221122111122212121221122121111222111111212221222212121112121222112111111111111111111111111", "positions_angstrom": [[2.565, 5.127, 10.45], [1.829, 7.905, 11.908], [10.323, 1.406, 10.067], [10.174, 3.996, 5.393], [6.673, 1.962, 11.933], [6.128, 1.006, 5.871], [5.955, 1.778, 10.467], [4.032, 7.667, 8.494], [0.287, 7.834, 7.709], [8.171, 8.088, 8.059], [6.392, 0.762, 12.917], [9.475, 1.37, 5.784], [5.433, 10.312, 6.765], [2.912, 3.812, 9.514], [9.823, 8.526, 10.02], [9.451, 10.308, 11.856], [9.619, 8.668, 8.459], [2.504, 10.096, 7.027], [2.319, 4.42, 5.772], [2.261, 8.677, 6.225], [0.765, 8.012, 6.164], [6.868, 7.126, 10.121], [1.303, 0.606, 6.654], [10.314, 9.224, 5.554], [8.254, 8.079, 12.148], [5.412, 8.695, 6.448], [7.575, 3.194, 5.695], [3.221, 5.29, 11.927], [2.89, 2.587, 12.057], [3.659, 2.865, 10.614], [7.003, 7.176, 11.745], [8.992, 0.982, 10.828], [10.106, 4.088, 10.026], [4.936, 7.294, 7.19], [6.017, 4.912, 12.714], [0.555, 2.79, 10.286], [6.409, 2.52, 7.997], [6.594, 1.3, 9.059], [6.242, 6.45, 7.637], [1.64, 2.912, 9.106], [8.523, 5.543, 8.617], [9.568, 8.73, 11.579], [10.264, 0.127, 6.438], [7.985, 0.649, 9.62], [1.271, 2.684, 11.736], [3.376, 1.321, 12.847], [7.342, 5.633, 12.155], [5.898, 7.748, 12.831], [9.132, 2.937, 6.102], [0.816, 5.0, 6.025], [6.099, 10.469, 8.248], [2.195, 7.954, 10.374], [6.217, 2.586, 6.372], [9.75, 4.507, 8.491], [2.448, 6.546, 12.667], [9.269, 3.171, 7.706], [0.504, 5.069, 7.623], [4.152, 6.164, 6.314], [0.719, 6.55, 5.461], [4.372, 9.376, 10.556], [3.755, 4.588, 6.544], [5.894, 4.26, 16.846], [2.544, 9.824, 8.619], [3.454, 4.271, 8.108], [0.265, 7.907, 12.281], [7.463, 6.754, 8.63], [6.108, 3.327, 12.591], [8.287, 2.155, 11.698], [3.888, 0.28, 6.624], [4.923, 3.544, 6.046], [3.369, 8.743, 9.516], [9.679, 10.195, 7.901], [4.908, 0.894, 20.732], [3.723, 2.72, 22.393], [0.997, 2.711, 22.588], [5.127, 7.961, 22.883], [3.755, 0.963, 24.344], [9.007, 0.963, 24.344], [3.579, 6.13, 20.245], [7.677, 3.059, 18.567], [0.991, 6.208, 22.592], [9.001, 4.462, 24.358], [4.846, 6.023, 18.63], [7.658, 1.01, 20.564], [7.656, 4.39, 20.651], [2.354, 7.982, 19.864], [10.374, 4.458, 22.883], [3.751, 4.46, 24.353], [1.316, 0.956, 24.402], [4.857, 7.86, 20.675], [3.714, 6.206, 22.396], [1.397, 9.426, 15.552], [8.964, 6.206, 22.398], [6.029, 7.856, 18.557], [8.974, 2.722, 22.397], [0.997, 9.706, 22.584], [6.314, 7.713, 16.612], [2.655, 1.027, 16.654], [2.464, 2.711, 23.975], [9.004, 7.959, 24.348], [8.932, 0.725, 18.294], [6.562, 7.966, 24.413], [6.297, 4.479, 19.143], [8.894, 6.149, 20.344], [10.291, 4.37, 16.903], [2.368, 4.477, 20.568], [5.127, 4.462, 22.882], [7.716, 2.714, 23.98], [6.243, 9.71, 22.591], [7.38, 9.142, 19.224], [10.244, 1.001, 20.73], [7.374, 6.347, 19.062], [2.342, 3.083, 18.498], [4.919, 4.537, 20.737], [10.701, 9.31, 18.844], [1.312, 7.959, 24.408], [8.946, 2.373, 17.092], [6.567, 0.962, 24.405], [10.379, 7.957, 22.88], [6.56, 4.462, 24.412], [0.944, 4.442, 19.063], [5.133, 0.964, 22.879], [3.752, 7.959, 24.35], [7.711, 6.211, 23.983], [6.248, 2.715, 22.59], [8.803, 2.611, 20.319], [6.24, 6.214, 22.597], [3.778, 9.745, 20.289], [3.721, 9.709, 22.395], [2.43, 7.918, 14.732], [9.02, 9.888, 20.152], [10.523, 1.404, 16.138], [2.463, 9.706, 23.975], [2.321, 5.869, 18.375], [8.973, 9.709, 22.396], [3.553, 2.656, 20.196], [1.309, 4.458, 24.409], [10.384, 0.958, 22.878], [7.714, 9.711, 23.977], [3.72, 6.506, 15.586], [6.962, 1.55, 16.542], [2.46, 6.206, 23.979], [2.54, 0.806, 19.983], [5.472, 7.234, 14.934], [10.428, 6.402, 18.901], [6.386, 0.826, 18.721], [3.593, 4.6, 16.93], [2.425, 8.987, 12.932], [0.408, 4.762, 15.163], [4.99, 2.819, 18.852], [10.219, 2.835, 18.771], [5.843, 5.278, 14.282], [8.188, 3.473, 15.406], [0.982, 6.55, 15.396], [4.656, 9.928, 12.644], [2.02, 3.891, 15.474], [0.982, 0.985, 18.426], [3.07, 4.003, 12.886], [4.255, 8.805, 14.696], [4.775, 9.541, 18.58], [1.182, 7.745, 18.336], [6.38, 3.03, 15.468], [4.806, 5.523, 11.795], [10.178, 4.52, 20.703], [1.583, 0.813, 15.183], [9.611, 7.98, 20.813]]}, "notes_on_the_results": {"known_limit": "Where our DFT code holds a lanthanide's 4f shell in the core, it uses pslibrary's PAW files with an added f projector. That projector was set by agreement with VASP, so a repeat in VASP isn't wholly independent. "}, "run_times": ["melt and quench of 2 cells with the learned potential PET-MAD, 64 runs (166 atoms): 2,149 to 7,914 s each on 4 vCPUs (AMD EPYC, Intel Xeon).", "r²SCAN relaxation in our DFT code, 128 runs (166 atoms): 129 to 959 s each on 16 vCPUs (AMD EPYC, Intel Xeon).", "HSE06 single point in our DFT code, 4 runs (166 atoms): 522 to 1,186 s each on 16 vCPUs (AMD EPYC, Intel Xeon)."]}